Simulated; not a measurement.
{"what": "Modifying a surface, as before an etch: added I, on bare Cu(110)", "coverage": "8 I atoms in the cell, which is 11.2 per nm², or 1 for each (1×1) cell of the unreconstructed face", "series": "The coverage changes, through 1, 2, 4, 6 and 8 in the cell.", "method": "Plane-wave PAW DFT in our DFT code, with a smooth cutoff centred on 570 eV, a Γ-centred 3×5 mesh, a dipole correction, and Gaussian smearing of 0.2 eV, extrapolated to zero. Slabs and gases were relaxed in r²SCAN+rVV10. RPBE and rev-vdW-DF2 are single points on the r²SCAN+rVV10 structures and lattice, and of those only rev-vdW-DF2 has dispersion. The cell keeps the untreated lattice, so a modified layer can be strained. Energies have no zero-point, thermal or spin–orbit terms, and none is a barrier. Each slab's energy had a search for lower electronic states, spin-polarised ones included. Each gas is the lowest of a few shapes, in each functional's own lowest spin, which needn't be the measured ground state.", "starting_surface": "Cu₆₄, over 71.7 Å². The slab was cut from the bulk crystal, with 8 atomic layers. The lowest 3 are held at the bulk's places.", "search": "Basin hopping with short anneals, on the learned potentials PET-MAD-XS and PET-MAD-S (1.6), which have no spin, tried 11,895 structures, with the added atoms on the surface, in its bonds and beneath it. From the lowest, 400 more were tried on another learned potential. The lowest structures at a lower coverage (repeated at other sites) and with other added elements were also tried here, first on a learned potential. The surface's own atoms could move, but none was added or lost. A structure didn't count if a molecule had come off, if two like added atoms had bonded, if one lay among the held atoms, or if it stood over 6 Å above the starting top. DFT calculated 20 of them and relaxed 15, with PET-MAD-S choosing the optimiser's steps. DFT ranked them without spin, apart from the few that had a search for lower states, and then tried 18 of the others again with spin. The lowest in this cell needn't be the real surface's form, nor one that it can reach.", "known_errors": "This kind's check against measurements passed for structures, and missed for energies and levels. In r²SCAN+rVV10, 25 bond lengths of adatoms on metals, Si and Ge were off by a mean 1.3% (0.03 Å), and the commonest site was right in all 30 layers, though for I on Ni(100) the lowest structure was a rebuilt one, and not the measured overlayer. It overbound H, O, Cl and I on metals by a mean 12% of the bond to the free atom (0.41 eV in 14 cases, against a mark of 8%), and by 28% in the four with a halogen. On those 14, rev-vdW-DF2 erred by 12% and RPBE by 5%. They take the lowest calculated coverage, which can be below the measured one. In r²SCAN+rVV10, eight changes of a work function, ionisation energy or electron affinity were off by a mean 38% (0.51 eV, against a mark of 25%), and 11 of 12 measured signs were right. The largest error was 87% (2.6 eV), for O on diamond, where the search found a rebuilt layer that the real surface needn't have. Against nine measured enthalpies of reactions among main-group gases, the bare electronic energies were off by a mean 2% (0.16 eV) in r²SCAN+rVV10, 8% in RPBE, 5% in rev-vdW-DF2 and 2% in HSE06. Against four of tungsten's fluorides, which also lack spin–orbit coupling, r²SCAN+rVV10 overbound by a mean 7% (0.9 eV). Removal energies haven't been checked against measurements, and aren't etch rates. They can jump by several eV between coverages, with how well the hole heals. Of about 1,600 whose remaining atoms another calculation also reached, a fifth were over 10% lower with the rest in its lowest known form. RPBE's removal energies can be far below the others'. In one test each on Si, TiN and HfO₂, relaxing the slabs in RPBE at its own volume raised them by 1, 5 and 19% (up to 0.65 eV), which closed under a fifth of that difference. A second search, twice as hard and from another seed, ended over 0.05 eV a cell above or below the first in 3 of 78 plain overlayers, and in 33 of 76 rebuilt layers. Those 33 differed by a median 3% of the mean reaction energy (0.04 eV), and four by over 10%. On the same structures and one k-point, VASP differed from our DFT code by a mean 0.7% in both 173 reaction energies (0.01 eV) and 100 removal energies (0.03 eV). Lower structures can still have been missed. A rebuilt layer's shift of levels depends on the structure that its search ended in, which all the methods share. In 76 such layers a second search moved it by a mean 22% (0.24 eV) in r²SCAN+rVV10, and by up to 2 eV, with a change of sign. It moved 78 plain overlayers' shifts by a mean 4%, and seven of those by 0.05 to 0.5 eV.", "lowest_structure_in_r²SCAN+rVV10": "Back bonds broken in the cell: 18. Added atoms that lie beneath a neighbour: 2. Atoms other than H, N, O, S and halogens that lie over 1.2 Å from the starting places that they best match: 3 Cu (up to 5.5 Å; 3 lifted by over 1.5 Å, and at most 4.8). New bonds among the surface's own atoms: 1 Cu–Cu.", "reaction_energies_eV (negative is downhill)": [{"reaction": "1/2 I₂(g) → I(surface)", "mean_from_the_starting_surface": {"r²SCAN+rVV10": -1.4, "RPBE": -0.75, "rev-vdW-DF2": -1.19}, "methods_on_its_sign": "they agree", "mean_from_6_to_8_in_the_cell": {"r²SCAN+rVV10": -0.42, "RPBE": -0.48, "rev-vdW-DF2": -0.42}}, {"reaction": "I(g) → I(surface)", "mean_from_the_starting_surface": {"r²SCAN+rVV10": -2.44, "RPBE": -1.75, "rev-vdW-DF2": -2.31}, "methods_on_its_sign": "they agree"}, {"reaction": "HI(g) → I(surface) + 1/2 H₂(g)", "mean_from_the_starting_surface": {"r²SCAN+rVV10": -1.35, "RPBE": -0.71, "rev-vdW-DF2": -1.18}, "methods_on_its_sign": "they agree"}], "taking_off_an_atom": {"about": "The energy to take one atom of the surface into the gas, alone or with ligands from within 5 Å. PET-MAD-S ranked up to 12 unlike atoms that have enough within that reach, mostly with only their own and the nearest others, and DFT relaxed what the easiest of those left behind. That had no further search, so each value is an upper bound on its reaction's energy in this cell. A lone atom was taken from a modified site. Bonds and moves are net changes, since a like atom can drop into the hole. Only these products were tried.", "from_this_surface": [{"leaves_as": "Cu(g)", "its_unpaired_electrons_in_r²SCAN+rVV10": 1, "energy_eV": {"r²SCAN+rVV10": 4.41, "RPBE": 3.49, "rev-vdW-DF2": 3.87}, "methods_on_the_sign": "they agree", "bonds_cut": {"Cu–Cu": 1, "Cu–I": 3}, "atoms_tried": 3, "largest_move_of_the_rest_Å": 0.86, "doubts": ["Some of these results are doubtful; see the notes after them."], "notes_on_the_results": {"doubts": ["It's magnetic in r²SCAN+rVV10 (0.7 μB over all atoms) but hardly or not at all in RPBE, so that may be r²SCAN's known excess of magnetism."]}}, {"leaves_as": "CuI(g)", "its_unpaired_electrons_in_r²SCAN+rVV10": 0, "energy_eV": {"r²SCAN+rVV10": 2.78, "RPBE": 1.59, "rev-vdW-DF2": 2.35}, "methods_on_the_sign": "they agree", "bonds_cut": {"Cu–Cu": 2, "Cu–I": 3}, "net_bonds_gained_by_the_rest": {"Cu–I": 1}, "its_ligands": "It had 1 of its 1 ligand already.", "atoms_tried": 3, "largest_move_of_the_rest_Å": 2.0}, {"leaves_as": "CuI₂(g)", "its_unpaired_electrons_in_r²SCAN+rVV10": 1, "energy_eV": {"r²SCAN+rVV10": 2.07, "RPBE": 1.37, "rev-vdW-DF2": 1.89}, "methods_on_the_sign": "they agree", "bonds_cut": {"Cu–Cu": 1, "Cu–I": 3}, "net_bonds_gained_by_the_rest": {"Cu–Cu": 5, "Cu–I": 1}, "its_ligands": "It had 2 of its 2 ligands already.", "atoms_tried": 3, "largest_move_of_the_rest_Å": 3.5, "with_the_rest_in_its_lowest_known_form": {"about": "Another calculation reached a lower structure of the remaining atoms, by taking Cu off the surface with added I (6 in the cell). Getting there from this one may take several hops, which weren't calculated.", "energy_eV": {"r²SCAN+rVV10": 1.61, "RPBE": 1.11, "rev-vdW-DF2": 1.49}}}], "from_the_starting_surface": [{"leaves_as": "Cu(g)", "its_unpaired_electrons_in_r²SCAN+rVV10": 1, "energy_eV": {"r²SCAN+rVV10": 4.51, "RPBE": 3.31, "rev-vdW-DF2": 3.91}, "methods_on_the_sign": "they agree", "bonds_cut": {"Cu–Cu": 7}, "atoms_tried": 3, "largest_move_of_the_rest_Å": 0.06}]}, "the_modified_layer": {"about": "All in r²SCAN+rVV10, as means over each group. For the surface's own atoms, two numbers are the values before and after the modification. Bonds are judged by distance. A back bond joins two of the starting surface's atoms, other than H and terminal groups, and counts as broken once it's 25% longer or another atom has gone into it. ICOHP (more negative for a stronger covalent bond, and not a bond energy) and the bond order ICOBI come from our DFT code's own, still provisional projection, and compare only between bonds of the same elements. Bader's charges are left out where their basins are in doubt. Löwdin's depend on the projection, and show only trends.", "added_atoms": [{"atoms": "3 I, bonded to 3 Cu", "height_over_those_Å": 1.44, "Bader_charge_e": -0.27, "Löwdin_charge_e": -0.27, "I–Cu": {"length_Å": 2.649, "range_Å": [2.54, 2.82], "ICOHP_eV": -1.24, "ICOBI": 0.2}}, {"atoms": "2 I, bonded to 3 Cu, with at least one of those over 0.6 Å above it", "height_over_those_Å": 0.05, "Bader_charge_e": -0.34, "Löwdin_charge_e": -0.35, "I–Cu": {"length_Å": 2.656, "range_Å": [2.54, 2.83], "ICOHP_eV": -1.23, "ICOBI": 0.19}}, {"atoms": "2 I, bonded to 2 Cu", "height_over_those_Å": 0.4, "Bader_charge_e": -0.35, "Löwdin_charge_e": -0.36, "I–Cu": {"length_Å": 2.504, "ICOHP_eV": -1.92, "ICOBI": 0.35}}, {"atoms": "1 I, bonded to 4 Cu", "height_over_those_Å": 1.83, "Bader_charge_e": -0.27, "Löwdin_charge_e": -0.27, "I–Cu": {"length_Å": 2.712, "range_Å": [2.58, 2.77], "ICOHP_eV": -1.0, "ICOBI": 0.16}}], "lowest_and_highest_added_atom_over_the_starting_top_Å": [0.4, 5.45], "mean_distance_to_the_nearest_like_added_atom_Å": {"I": 3.84}, "the_surface's_atoms": [{"atoms": "5 Cu, bonded to 1 I of the added atoms", "rise_Å": -0.05, "Bader_charge_e": [-0.01, 0.08], "change_of_Löwdin_charge_e": 0.08, "back_bonds_an_atom": {"before": 10.2, "kept": 8.8, "broken": 1.4}, "kept_back_bonds": {"to": "Cu", "length_Å": [2.512, 2.512], "ICOHP_eV": [-0.84, -0.85], "ICOBI": [0.114, 0.117]}}, {"atoms": "4 Cu, bonded to 2 I of the added atoms", "rise_Å": 0.07, "Bader_charge_e": [0.0, 0.16], "change_of_Löwdin_charge_e": 0.2, "back_bonds_an_atom": {"before": 7.0, "kept": 6.5, "broken": 0.5}, "kept_back_bonds": {"to": "Cu", "length_Å": [2.471, 2.518], "ICOHP_eV": [-0.92, -0.85], "ICOBI": [0.14, 0.126]}}, {"atoms": "2 lifted Cu, bonded to 3 I of the added atoms", "rise_Å": 4.65, "Bader_charge_e": [0.0, 0.37], "change_of_Löwdin_charge_e": 0.37, "back_bonds_an_atom": {"before": 7.0, "kept": 1.0, "broken": 6.0, "new": {"Cu": 0.5}}, "kept_back_bonds": {"to": "Cu", "length_Å": [2.518, 2.519], "ICOHP_eV": [-1.03, -0.79], "ICOBI": [0.161, 0.154]}}, {"atoms": "1 lifted Cu, bonded to 4 I of the added atoms", "rise_Å": 3.75, "Bader_charge_e": [0.0, 0.38], "change_of_Löwdin_charge_e": 0.4, "back_bonds_an_atom": {"before": 7.0, "kept": 0.0, "broken": 7.0, "new": {"Cu": 1.0}}}], "broken_back_bonds_in_the_cell": 18}, "levels_eV": {"work_function_before_and_after": {"r²SCAN+rVV10": [4.54, 5.6], "RPBE": [4.3, 5.31], "rev-vdW-DF2": [4.73, 5.59]}, "its_change": {"r²SCAN+rVV10": 1.05, "RPBE": 1.01, "rev-vdW-DF2": 0.86}}, "other_structures": {"others_that_r²SCAN+rVV10_relaxed_to_within_0.01_to_0.2_eV_a_cell": 2, "some_with_other_sites_or_bonds (which needn't be the next lowest)": [{"r²SCAN+rVV10_energy_above_this_one_eV_a_cell": 0.0, "added_atoms": "3 I bonded to 4 Cu; 2 I bonded to 2 Cu; 2 I bonded to 3 Cu, with at least one of those over 0.6 Å above it; 1 I bonded to 3 Cu. Broken bonds of the surface's own: 18. New ones: 1."}]}, "structure": {"about": "Relaxed in r²SCAN+rVV10, in Cartesian Å, and without its 32 deepest atoms.", "cell": [[10.07, 0.0, 0.0], [0.0, 7.121, 0.0], [0.0, 0.0, 28.0]], "added": ["I 6.88 4.03 16.18", "I 9.51 0.21 15.91", "I 4.81 0.31 15.27", "I 4.03 4.09 13.07", "I 7.49 1.79 12.56", "I 9.06 5.33 12.39", "I 1.29 1.62 12.32", "I 4.74 7.09 11.13"], "others": ["Cu 7.15 6.57 15.53", "Cu 7.80 1.86 15.22", "Cu 5.56 2.58 14.48", "Cu 2.57 3.53 10.84", "Cu 0.05 3.54 10.79", "Cu 0.00 7.11 10.78", "Cu 7.56 3.60 10.77", "Cu 5.06 3.58 10.76", "Cu 8.81 5.37 9.57", "Cu 1.26 1.75 9.56", "Cu 6.32 1.77 9.56", "Cu 6.29 5.37 9.52", "Cu 8.81 1.76 9.52", "Cu 3.72 5.32 9.52", "Cu 1.26 5.33 9.51", "Cu 3.79 1.78 9.49", "Cu 2.51 3.54 8.33", "Cu 7.55 3.58 8.32", "Cu 0.00 7.12 8.29", "Cu 10.06 3.55 8.29", "Cu 5.05 3.56 8.29", "Cu 7.57 7.12 8.28", "Cu 2.50 7.12 8.27", "Cu 5.05 7.12 8.24", "Cu 1.26 1.78 7.04", "Cu 8.81 5.34 7.04", "Cu 6.30 1.78 7.04", "Cu 8.80 1.79 7.02", "Cu 3.77 5.34 7.02", "Cu 1.26 5.33 7.02", "Cu 6.30 5.35 7.02", "Cu 3.77 1.78 7.02"]}, "run_times": ["r²SCAN+rVV10 relaxation of the starting surface in our DFT code, with other functionals' single points (64 atoms): 1,625 s on 16 vCPUs (AMD EPYC).", "r²SCAN+rVV10 relaxations of a gas in our DFT code, with other functionals' single points, 7 runs (1 to 3 atoms): 29 to 1,173 s each on 8 vCPUs (AMD EPYC).", "relaxations with the treatment undone, on the learned potential PET-MAD-S (1.6): 21 s on 32 vCPUs (AMD EPYC 9755).", "r²SCAN+rVV10 relaxations of the surfaces that products leave behind, in our DFT code, with other functionals' single points, 2 runs (63 to 69 atoms): 877 to 7,999 s each on 32 vCPUs (AMD EPYC, AMD EPYC 9755).", "basin hopping on the learned potentials PET-MAD-XS and PET-MAD-S (1.6), 2 runs (72 atoms): 986 to 1,002 s each on 16 vCPUs (Intel Xeon).", "random changes to structures, with no calculation, 2 runs: 6 to 7 s each on 4 vCPUs (AMD EPYC).", "relaxations with a learned potential, and not DFT, 4 runs (72 atoms): 2 to 35 s each on one shared H100.", "r²SCAN+rVV10 relaxations of a coverage's candidates in our DFT code, with other functionals' single points, 2 runs (72 atoms): 10,619 to 14,638 s each on 32 vCPUs (Intel Xeon)."]}